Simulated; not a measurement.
{"series": "Crystals of Ni with 2 ligands bound by 2 S", "what_changes": "the ligands, or the crystal's form", "about": "These values are gathered from the members' own records, and the series may have further members that aren't given here. A pair of members is compared in the methods that have both. The methods disagree on it if two put it in opposite orders, each by more than any stated margin, and it's otherwise too close to tell if one is within that margin. Signs are counted likewise. A percentage is null where the mean size is within the margin. Agreement between methods doesn't show that they're right.", "quantities": [{"quantity": "the static energy of sublimation, in kJ/mol", "methods_and_checks": ["Plane-wave PAW DFT in VASP 6.6.1, at 520 eV, without spin–orbit coupling. rev-vdW-DF2 relaxed the crystal, with its cell and in its starting symmetry unless a mode at Γ proved clearly unstable, and the free molecule. r²SCAN-D4, r²SCAN+rVV10 and, in all but the dearest crystals, PBE0-D4 are single points on those structures. The compound is taken to stay this crystal and to evaporate whole: melting, other crystal forms, the loss of a ligand and decomposition weren't calculated, so a value doesn't show that it can be sublimed. In a check against measurements, rev-vdW-DF2 met our marks for enthalpies and temperatures, but missed our mark for changes between like compounds. They're mostly halides, carbonyls, cyclopentadienyls and β-diketonates, with no amide or alkoxide. Some vibrations, single points and gases' shapes were redone after its first scores. On 69 measured crystals the enthalpy's mean error was 13% in rev-vdW-DF2, 13% in r²SCAN-D4, 19% in r²SCAN+rVV10 and 11% in PBE0-D4, with biases of +8%, +3%, +17% and +3%. Part of that is the measurements', as two of one compound differ by 13% on average, in the 39 that have several. In rev-vdW-DF2 the change between 92 like pairs was off by 14 kJ/mol (81% of its mean size), with the right sign in 40 of the 53 changes of 10 kJ/mol or more. On 29, the kelvins at which a measured pressure is reached were off by 8%, 12%, 8% and 12%, in that order of methods, and the pressures by a mean 1.0, 1.6, 1.0 and 1.7 powers of ten. For the 16 metal-organics, hypothetical packings included, log10 of the calculated pressure over the measured one averaged +1.2, +1.9, +0.1 and +2.4, and 9 M(acac)3's entropies of sublimation were 12 to 20% too high, which r²SCAN+rVV10's high enthalpies offset. Hypothetical packings were off by 24% in 25 enthalpies and 15% in 6 temperatures, in rev-vdW-DF2. The worst temperature, ZrBr4's, was off by -44%."], "members": [{"member": "Ni(S2CNEt2)2 (S2CNEt2 is CCN(CC)C(=S)[S-]) in P2_1/c, COD 2003367", "rev-vdW-DF2": 165.5, "r²SCAN-D4": 153.7, "r²SCAN+rVV10": 166.9, "PBE0-D4": 154.9}, {"member": "Ni(C7H14NS2)2 (C7H14NS2 is CCCCN(CC)C(=S)[S-]) in P2_1/c, COD 2225381", "note": "Free Ni(C7H14NS2)2 has 1 mode under 15 cm⁻¹ in size. Unless it's only a group's turning, such a mode swings too far in the harmonic model, and each may overstate the pressure two to four times.", "rev-vdW-DF2": 193.8, "r²SCAN-D4": 176.5, "r²SCAN+rVV10": 195.8, "PBE0-D4": 174.2}, {"member": "Ni(C7H14NS2)2 (C7H14NS2 is CCCN(CCC)C(=S)[S-]) in P-1, COD 2007562", "note": "Free Ni(C7H14NS2)2 has 1 mode under 15 cm⁻¹ in size. Unless it's only a group's turning, such a mode swings too far in the harmonic model, and each may overstate the pressure two to four times.", "rev-vdW-DF2": 184.7, "r²SCAN-D4": 167.3, "r²SCAN+rVV10": 186.8, "PBE0-D4": 165.3}, {"member": "Ni(C4H10O2PS2)2 (C4H10O2PS2 is CCOP(=S)([S-])OCC) in P2_1/c, COD 2222138", "note": "Free Ni(C4H10O2PS2)2 has 1 mode under 15 cm⁻¹ in size. Unless it's only a group's turning, such a mode swings too far in the harmonic model, and each may overstate the pressure two to four times.", "rev-vdW-DF2": 161.1, "r²SCAN-D4": 148.1, "r²SCAN+rVV10": 162.3, "PBE0-D4": 149.1}, {"member": "Ni(C8H16N3S2)2 (C8H16N3S2 is CCN(CC)C([S-])=NC(=S)N(C)C) in P2_1/c, COD 4000917", "note": "Free Ni(C8H16N3S2)2 has 2 modes under 15 cm⁻¹ in size. Unless it's only a group's turning, such a mode swings too far in the harmonic model, and each may overstate the pressure two to four times.", "rev-vdW-DF2": 224.3, "r²SCAN-D4": 207.0, "r²SCAN+rVV10": 231.0, "PBE0-D4": 201.5}, {"member": "Ni(C10H20N3S2)2 (C10H20N3S2 is CCN(CC)C(=S)N=C([S-])N(CC)CC) in P-1, COD 4000914", "note": "Free Ni(C10H20N3S2)2 has 3 modes under 15 cm⁻¹ in size. Unless it's only a group's turning, such a mode swings too far in the harmonic model, and each may overstate the pressure two to four times.", "rev-vdW-DF2": 221.2, "r²SCAN-D4": 200.6, "r²SCAN+rVV10": 224.4, "PBE0-D4": 195.3}], "agreement": {"margin": 2.0, "all methods": {"on_each_member's_sign": {"agree": 6, "disagree": 0}, "on_each_pair's_order": {"agree": 15, "disagree": 0}}, "r²SCAN-D4 against rev-vdW-DF2": {"on_each_member's_sign": {"agree": 6, "disagree": 0}, "on_each_pair's_order": {"agree": 15, "disagree": 0}, "mean_difference": -16.2, "mean_absolute_difference_as_percent_of_the_mean_size": 8.5, "mean_absolute_difference_in_changes_between_members_as_percent_of_their_mean_size": 11.6}, "r²SCAN+rVV10 against rev-vdW-DF2": {"on_each_member's_sign": {"agree": 6, "disagree": 0}, "on_each_pair's_order": {"agree": 15, "disagree": 0}, "mean_difference": 2.77, "mean_absolute_difference_as_percent_of_the_mean_size": 1.4, "mean_absolute_difference_in_changes_between_members_as_percent_of_their_mean_size": 6.7}, "PBE0-D4 against rev-vdW-DF2": {"on_each_member's_sign": {"agree": 6, "disagree": 0}, "on_each_pair's_order": {"agree": 15, "disagree": 0}, "mean_difference": -18.4, "mean_absolute_difference_as_percent_of_the_mean_size": 9.6, "mean_absolute_difference_in_changes_between_members_as_percent_of_their_mean_size": 22.2}}}, {"quantity": "the temperature at which the crystal's vapour pressure is 133 Pa, in K", "methods_and_checks": ["Plane-wave PAW DFT in VASP 6.6.1, at 520 eV, without spin–orbit coupling. rev-vdW-DF2 relaxed the crystal, with its cell and in its starting symmetry unless a mode at Γ proved clearly unstable, and the free molecule. r²SCAN-D4, r²SCAN+rVV10 and, in all but the dearest crystals, PBE0-D4 are single points on those structures. The compound is taken to stay this crystal and to evaporate whole: melting, other crystal forms, the loss of a ligand and decomposition weren't calculated, so a value doesn't show that it can be sublimed. Every method shares rev-vdW-DF2's harmonic vibrations. The crystal has no thermal expansion or disorder, which overstates the entropy of sublimation and the pressure. The gas is ideal, with one conformer and any mirror image. Above its melting point the real pressure is the liquid's, which is lower. In a check against measurements, rev-vdW-DF2 met our marks for enthalpies and temperatures, but missed our mark for changes between like compounds. They're mostly halides, carbonyls, cyclopentadienyls and β-diketonates, with no amide or alkoxide. Some vibrations, single points and gases' shapes were redone after its first scores. On 69 measured crystals the enthalpy's mean error was 13% in rev-vdW-DF2, 13% in r²SCAN-D4, 19% in r²SCAN+rVV10 and 11% in PBE0-D4, with biases of +8%, +3%, +17% and +3%. Part of that is the measurements', as two of one compound differ by 13% on average, in the 39 that have several. In rev-vdW-DF2 the change between 92 like pairs was off by 14 kJ/mol (81% of its mean size), with the right sign in 40 of the 53 changes of 10 kJ/mol or more. On 29, the kelvins at which a measured pressure is reached were off by 8%, 12%, 8% and 12%, in that order of methods, and the pressures by a mean 1.0, 1.6, 1.0 and 1.7 powers of ten. For the 16 metal-organics, hypothetical packings included, log10 of the calculated pressure over the measured one averaged +1.2, +1.9, +0.1 and +2.4, and 9 M(acac)3's entropies of sublimation were 12 to 20% too high, which r²SCAN+rVV10's high enthalpies offset. Hypothetical packings were off by 24% in 25 enthalpies and 15% in 6 temperatures, in rev-vdW-DF2. The worst temperature, ZrBr4's, was off by -44%."], "members": [{"member": "Ni(S2CNEt2)2 (S2CNEt2 is CCN(CC)C(=S)[S-]) in P2_1/c, COD 2003367", "rev-vdW-DF2": 540.0, "r²SCAN-D4": 500.0, "r²SCAN+rVV10": 545.0, "PBE0-D4": 504.0}, {"member": "Ni(C7H14NS2)2 (C7H14NS2 is CCCCN(CC)C(=S)[S-]) in P2_1/c, COD 2225381", "note": "Free Ni(C7H14NS2)2 has 1 mode under 15 cm⁻¹ in size. Unless it's only a group's turning, such a mode swings too far in the harmonic model, and each may overstate the pressure two to four times.", "rev-vdW-DF2": 528.0, "r²SCAN-D4": 479.0, "r²SCAN+rVV10": 534.0, "PBE0-D4": 473.0}, {"member": "Ni(C7H14NS2)2 (C7H14NS2 is CCCN(CCC)C(=S)[S-]) in P-1, COD 2007562", "note": "Free Ni(C7H14NS2)2 has 1 mode under 15 cm⁻¹ in size. Unless it's only a group's turning, such a mode swings too far in the harmonic model, and each may overstate the pressure two to four times.", "rev-vdW-DF2": 529.0, "r²SCAN-D4": 477.0, "r²SCAN+rVV10": 535.0, "PBE0-D4": 471.0}, {"member": "Ni(C4H10O2PS2)2 (C4H10O2PS2 is CCOP(=S)([S-])OCC) in P2_1/c, COD 2222138", "note": "Free Ni(C4H10O2PS2)2 has 1 mode under 15 cm⁻¹ in size. Unless it's only a group's turning, such a mode swings too far in the harmonic model, and each may overstate the pressure two to four times.", "rev-vdW-DF2": 454.0, "r²SCAN-D4": 416.0, "r²SCAN+rVV10": 458.0, "PBE0-D4": 419.0}, {"member": "Ni(C8H16N3S2)2 (C8H16N3S2 is CCN(CC)C([S-])=NC(=S)N(C)C) in P2_1/c, COD 4000917", "note": "Free Ni(C8H16N3S2)2 has 2 modes under 15 cm⁻¹ in size. Unless it's only a group's turning, such a mode swings too far in the harmonic model, and each may overstate the pressure two to four times.", "rev-vdW-DF2": 587.0, "r²SCAN-D4": 540.0, "r²SCAN+rVV10": 606.0, "PBE0-D4": 525.0}, {"member": "Ni(C10H20N3S2)2 (C10H20N3S2 is CCN(CC)C(=S)N=C([S-])N(CC)CC) in P-1, COD 4000914", "note": "Free Ni(C10H20N3S2)2 has 3 modes under 15 cm⁻¹ in size. Unless it's only a group's turning, such a mode swings too far in the harmonic model, and each may overstate the pressure two to four times.", "rev-vdW-DF2": 599.0, "r²SCAN-D4": 542.0, "r²SCAN+rVV10": 608.0, "PBE0-D4": 527.0}], "agreement": {"margin": 5.0, "all methods": {"on_each_member's_sign": {"agree": 6, "disagree": 0}, "on_each_pair's_order": {"agree": 13, "disagree": 0, "too_close_to_tell": 2}}, "r²SCAN-D4 against rev-vdW-DF2": {"on_each_member's_sign": {"agree": 6, "disagree": 0}, "on_each_pair's_order": {"agree": 13, "disagree": 0, "too_close_to_tell": 2}, "mean_difference": -47.2, "mean_absolute_difference_as_percent_of_the_mean_size": 8.7, "mean_absolute_difference_in_changes_between_members_as_percent_of_their_mean_size": 14.6}, "r²SCAN+rVV10 against rev-vdW-DF2": {"on_each_member's_sign": {"agree": 6, "disagree": 0}, "on_each_pair's_order": {"agree": 13, "disagree": 0, "too_close_to_tell": 2}, "mean_difference": 8.17, "mean_absolute_difference_as_percent_of_the_mean_size": 1.5, "mean_absolute_difference_in_changes_between_members_as_percent_of_their_mean_size": 9.5}, "PBE0-D4 against rev-vdW-DF2": {"on_each_member's_sign": {"agree": 6, "disagree": 0}, "on_each_pair's_order": {"agree": 13, "disagree": 0, "too_close_to_tell": 2}, "mean_difference": -53.0, "mean_absolute_difference_as_percent_of_the_mean_size": 9.8, "mean_absolute_difference_in_changes_between_members_as_percent_of_their_mean_size": 29.1}}}]}